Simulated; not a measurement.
{"formula": "Cu3SeS", "space_group": "Ama2", "property": "orbital make-up of the electronic states", "method": {"name": "r²SCAN, with Löwdin's projections of the states", "program": "our DFT code", "known_error": "In our tests on 61 crystals, our DFT code and VASP agreed within 0.05 eV on a centre and 1 point on a share nine times in ten, but another choice of orbitals often changes a share by 10 to 60% of itself, and typically moves a centre by 0.1 eV, or by 0.3 for an early metal's d and 0.7 for a metal's p."}, "notes": ["Our DFT code projects the states on free atoms' orbitals, made orthogonal by Löwdin's method, and our own script averages over energy, so counts and shares are approximate.", "A shell's centre is the mean energy of the middle 80% of its filled states, over all its element's atoms, and its marks are the means around their 10% and 90% points. Its count includes its share of the bonds, so a formally empty shell has one too.", "Energies are from the Fermi level, and states are counted down to −12 eV, or −17 for Se 4p and S 3p. A shell may have gaps between its marks, so its centre is a mean and needn't be a level. Weight in a distant band can pull a mark far out, and the centre too.", "Densities of states are of both spins, and are converged to about 5%, except beside narrow peaks and in dips. Those at the Fermi level are averaged over about 0.1 eV, so beside a steep edge they take in its tail.", "The rest of the states lies in shells that aren't named, such as most elements' outer s, or in no orbital, as between the atoms. Most metals' empty p shells aren't projected on, so their neighbours' counts and shares take in part of that weight.", "These states are calculated without spin–orbit coupling, which would split Se 4p."], "structure": {"cell": {"a": 3.93, "b": 18.682, "c": 5.589}, "sites": [["Cu", "4b", 0.25, 0.0373, 0], ["Cu", "4b", 0.25, 0.3073, 0.2655], ["Cu", "4b", 0.25, 0.3501, 0.8391], ["Se", "4b", 0.25, 0.2017, 0.5063], ["S", "4b", 0.25, 0.4089, 0.4998]], "relaxed_in": "r²SCAN", "starting_structure": "a calculated one from the Alexandria database"}, "values": {"filled_shells": {"Cu 3d": {"electrons_per_atom": 9.7, "centre_eV": -2.43, "lower_mark_eV": -4.2, "upper_mark_eV": -1.3}, "Se 4p": {"electrons_per_atom": 4.9, "centre_eV": -3.52, "lower_mark_eV": -5.8, "upper_mark_eV": -0.5}, "S 3p": {"electrons_per_atom": 5.0, "centre_eV": -4.43, "lower_mark_eV": -6.4, "upper_mark_eV": -0.9}}, "states_at_the_fermi_level_per_eV_per_atom": 0.5, "mean_states_per_eV_per_atom_in_ranges_from_the_fermi_level": {"−1.5 to 0 eV": 0.82, "−0.3 to 0 eV": 0.57, "0 to 0.3 eV": 0.41, "0 to 1.5 eV": 0.13}, "shares_at_the_fermi_level_percent": {"Cu 3d": 45, "Se 4p": 35, "S 3p": 14, "the rest": 6}, "states_at_the_fermi_level_per_eV_per_atom_of_its_element": {"Cu 3d": 0.38, "Se 4p": 0.89, "S 3p": 0.34}}, "ground_state": {"method": "r²SCAN", "program": "our DFT code", "energy_above_hull_meV_per_atom": 86, "magnetic_order": "none"}, "notes_on_the_results": {"notes": ["Within 1.5 eV of the Fermi level the density of states, per eV and atom and averaged over about 0.1 eV, is highest (1.29) at −1.35 eV. Unaveraged, it is under 0.002, as in a gap or a very light band, from about +0.98 to +1.58 eV."]}, "run_times": {"this_property": ["Our DFT code, r²SCAN single point with density of states (10 atoms, 441 k-points, 2,448-point k-mesh for the density of states): 76 s on 16 vCPUs (AMD EPYC)."]}}